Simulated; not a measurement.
{"material": "amorphous Ge₃₈Se₆₂", "nominal_atomic_percent": {"Ge": 38.0, "Se": 62.0}, "how_its_cells_were_made": "A learned potential (a NEP) cooled 6 melts of about 100 atoms (starting temperature 1200 K) at 0.7 K/ps, under 0.3 GPa, and another, PET-MAD, annealed them. VASP, in r²SCAN+rVV10 without spin, then relaxed each glass's atoms and volume at 0 K. The melts were cooled under a load, which was chosen to bring six trial glasses near their measured densities. So fast a quench leaves more disorder than a real glass has, and the composition may really crystallise or unmix.", "cell": "Number 1 of 6. One cell's values scatter about the glass's.", "atoms_in_the_cell": {"Ge": 38, "Se": 62}, "structure": {"method": "A learned potential's quench, last relaxed in r²SCAN+rVV10 by our DFT code.", "cubic_cell_side_angstrom": 14.288, "positions_angstrom": {"Ge": [[9.49, 4.65, 7.26], [3.82, 4.01, 3.23], [2.6, 5.51, 9.95], [3.91, 11.66, 7.94], [6.54, 5.44, 1.94], [9.34, 6.65, 1.2], [5.65, 14.04, 6.1], [1.95, 7.86, 12.74], [12.09, 9.76, 6.96], [7.73, 11.76, 4.57], [13.75, 6.25, 12.17], [0.53, 2.32, 10.42], [2.44, 1.29, 8.66], [1.33, 11.44, 13.54], [0.24, 9.27, 4.44], [8.53, 9.34, 13.11], [10.49, 12.48, 7.68], [2.53, 14.26, 5.26], [7.51, 13.18, 0.05], [13.8, 11.56, 2.57], [10.05, 0.6, 5.32], [1.86, 14.24, 12.29], [3.99, 8.45, 8.4], [10.52, 9.62, 10.19], [6.91, 6.37, 7.21], [10.2, 1.15, 0.4], [10.33, 12.82, 11.87], [12.7, 4.74, 0.47], [7.1, 1.0, 12.82], [11.7, 1.88, 8.54], [13.25, 14.05, 0.25], [5.54, 1.54, 2.01], [4.42, 2.65, 11.37], [7.38, 14.11, 2.78], [5.8, 8.94, 5.04], [6.51, 10.3, 1.55], [12.63, 3.75, 5.57], [0.71, 5.49, 4.61]], "Se": [[12.28, 2.15, 0.84], [7.91, 5.09, 0.05], [7.74, 9.68, 5.98], [7.21, 4.03, 7.54], [2.19, 6.95, 8.14], [12.62, 1.3, 10.61], [2.38, 13.39, 0.15], [13.64, 10.75, 0.33], [9.3, 2.01, 12.72], [9.07, 1.6, 2.43], [4.8, 9.43, 2.98], [3.66, 10.3, 9.88], [0.61, 12.39, 11.47], [4.2, 1.57, 6.44], [7.53, 0.97, 5.22], [3.06, 9.79, 13.59], [8.62, 10.68, 2.48], [3.64, 0.24, 10.71], [13.83, 3.7, 3.52], [13.5, 5.79, 6.44], [6.21, 3.56, 3.5], [4.48, 12.87, 4.46], [11.98, 8.27, 9.01], [4.18, 5.79, 1.65], [10.26, 3.73, 5.21], [10.92, 4.07, 9.04], [2.01, 12.94, 7.5], [5.37, 12.16, 0.63], [11.65, 10.72, 11.93], [3.75, 6.63, 11.68], [3.78, 9.74, 6.35], [8.78, 8.21, 11.05], [12.4, 9.92, 3.61], [5.66, 2.48, 14.11], [9.06, 11.06, 8.9], [11.65, 5.37, 12.58], [11.22, 5.62, 2.17], [1.59, 11.04, 3.57], [6.64, 1.9, 10.64], [6.02, 12.73, 8.04], [8.09, 11.65, 12.41], [13.26, 13.8, 2.74], [7.9, 6.97, 3.1], [0.26, 4.84, 10.26], [0.84, 6.2, 14.13], [0.14, 8.35, 11.28], [6.5, 8.65, 14.1], [9.2, 6.99, 7.08], [2.77, 4.47, 5.31], [1.3, 7.41, 3.37], [12.72, 12.06, 7.97], [5.4, 6.64, 5.41], [6.12, 7.68, 9.02], [9.75, 0.53, 8.04], [13.28, 1.77, 6.76], [10.13, 12.28, 5.26], [10.81, 13.12, 0.11], [10.32, 8.59, 0.18], [3.81, 3.7, 9.06], [0.2, 9.12, 6.75], [0.96, 2.06, 12.79], [3.13, 1.91, 2.44]]}}, "density": {"method": "The volume that VASP's r²SCAN+rVV10 gave after the learned potential's quench.", "known_error": "It was about 4% under the measured density in 32 chalcogenide glasses and films.", "g_per_cm3": 4.36}, "thermal_conductivity": {"method": "Calculated by the harmonic theory of Allen and Feldman, in r²SCAN+rVV10 without spin, by our plane-wave PAW DFT code. That relaxed the cell's atoms again at its volume, to 0.003 eV/Å, and found its force constants by perturbation theory, at 300 eV and Γ. They were interpolated to 4×4×4 wavevectors, with the long-ranged forces of the Born charges. A mode's diffusivity sums its couplings to the others by the heat flux, and we gave that sum's delta function a Gaussian's standard deviation of 0.41 meV, which is four spacings of the lower half of the modes. The modes have Bose–Einstein statistics, and the structure is frozen at every temperature. Anharmonicity, the long free paths of sound waves, any electrons' heat and a film's interfaces are left out.", "known_error": "It usually reads low, and it failed its check on changes. For about 35 chalcogenide glasses and films at room temperature, it gave a median of about 0.75 of the measured value, and 0.6 to 1.15 for eight in ten. Most bulk selenides read about 0.7, as did Ge₂Sb₂Te₅, the best-measured film, while one laboratory's films and two Te-rich glasses mostly read high. It followed the changes among bulk Ge–Ga–Se glasses, but among like tellurides it did worse than assuming none. Other temperatures are unchecked, and many such glasses soften or crystallise below 600 K.", "at_300_k_w_per_m_k": 0.17, "along_x_y_and_z_at_300_k_w_per_m_k": [0.16, 0.195, 0.156], "by_temperature_w_per_m_k": {"100 K": 0.149, "150 K": 0.161, "200 K": 0.166, "250 K": 0.168, "300 K": 0.17, "400 K": 0.172, "500 K": 0.173, "600 K": 0.173}}, "dielectric_response": {"method": "Perturbation theory in r²SCAN+rVV10 by our DFT code, on one shifted k-point, with the ions' part from the harmonic modes at Γ. One soft mode can dominate that part in a cell.", "known_error": "These weren't checked against measurements, and defect levels in a quenched cell's gap can inflate them. In 99 chalcogenide cells the electronic constant was a median 6% above that of a method in VASP, and the static one 9%.", "electronic_dielectric_constant": 7.36, "static_dielectric_constant": 14.5, "mean_born_charges_e": {"Ge": 2.33, "Se": -1.43}}, "run_times": ["r²SCAN+rVV10 relaxation, perturbation theory with a field and Allen–Feldman sums in our DFT code (100 atoms): 1,292 s on 16 vCPUs (AMD EPYC)."]}